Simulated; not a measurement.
{"conductor": "CuAl2 (θ phase)", "space_group": "I4/mcm (140)", "shape": "a free-standing (110) film with both faces ending in Al that, as cut, lies 1.35 Å above the next layer, of Al", "atoms_in_the_bare_cut's_repeat": "Al10Cu4", "cover_on_the_upper_face": "H", "nominal_thickness_nm_at_r²SCAN's_lattice": 0.99, "series": ["The (110) films of CuAl2 (θ phase) with both faces ending in Al that, as cut, lies 1.35 Å above the next layer, of Al, with H on the upper face", "Covers on the 0.99 nm (110) film of CuAl2 (θ phase) with both faces ending in Al that, as cut, lies 1.35 Å above the next layer, of Al"], "about": "The ballistic conductance counts the channels that are open along the current, with the atoms at rest. It's the most that this perfect periodic structure could pass, with ideal contacts, and isn't a resistivity: a real line conducts far less once it's longer than a mean free path, and roughness can scatter its surface's states most.", "method": "Plane-wave PAW DFT in VASP, in r²SCAN, PBEsol and RPBE, at 450 eV, with the datasets H, Al and Cu, about 13 Å of vacuum and no dipole correction. The structure is r²SCAN's, and in PBEsol and RPBE it's scaled evenly to that method's own bulk volume, without being relaxed again. The self-consistent run, which gives the work function, has a Gaussian smearing of 0.06 eV, and k-points that span 60 Å or more. In its fixed potential we took the bands and their slopes at 240 k-points in r²SCAN. Our own script then continued each level linearly across its cell of that mesh, found the chemical potential at 300 K, and averaged the number of open channels over the electrons' energies. The bulk's values are calculated likewise, along the same direction. The nominal thickness is that of a layer that holds the conductor's atoms at the bulk's mean volume for an atom. The adsorption energy is over the bare film and half of a molecule of H2, at 0 K and with no zero-point energy, so a negative one binds. 1 fΩ m² is 10⁻¹⁵ Ω m², and one quantum is 77.5 µS.", "structure_found_by": "It's a flat cut through the crystal. It keeps r²SCAN's bulk lattice along its plane, in the shortest repeat. PBEsol relaxed all its atoms, both as cut and from a shaken start with no symmetry. The shaken one ended no lower, to within 6 meV, so r²SCAN then relaxed the other. Longer repeats and other packings weren't searched, so it needn't be the lowest form, and a real film might reconstruct or break up. One H atom in each repeat was then set on the upper face at 6 places in turn, and the whole film was shaken and relaxed in PBEsol. Those ended up to 0.34 eV apart, and r²SCAN relaxed the lowest, in any symmetry that it nearly had and that cost it no energy. Other coverages, other orders and starts beneath the face weren't tried. The cover has one atom in each repeat of the bare film, or 4.9 per nm². It's perfectly ordered, so it changes the bands but scatters nothing. Its atoms lie 4.8 Å apart, in rows that are 4.2 Å apart and run at 0° to [001] and 61° to [1-1-1]. r²SCAN's relaxation has 0.1 eV of smearing, and k-points that span 40 Å or more. With those it also tried a start with parallel moments and one with mixed signs. No moment of 0.1 μB stayed that lowers the cell by 3 meV, so the final runs start with no spin.", "tests": "Our sums gave free electrons' exact conductance within 1% in one, two and three dimensions, but they can miscount at a node or a small gap, usually upwards, unless the mesh there is very fine. Several metals' bulk conductances are within about 1% of those that a second code, our DFT code, gave by another method, and CoSi's and CuAl2's within 3%. A finer mesh moved most tested bulks' by at most about 1%. In seven films, of Cu, Ru, Mo, NiAl, MoP, CoSi and NbAs, a cutoff of 600 eV, 5 Å more vacuum, denser k-points or a finer mesh for the bands moved r²SCAN's conductance by at most 1.1%, its excess energy by 0.4% and its work function by 0.03 eV (0.7%). ", "lab_check": "The conductance hasn't been checked against measurements. The work functions missed our check, on 24 clean faces of ten elements, in films of 1.5 nm or more, against Derry, Kern and Worth's recommended values (as arXiv:1902.07811 quotes them). On average r²SCAN's were 0.28 eV (5.9%) off, PBEsol's 0.20 eV (4.2%) and RPBE's 0.41 eV (8.7%), mostly too low, where our mark was 5%. Their changes between faces were 38 to 43% off, against a mark of 35%, though about 89% had the right sign.", "results": {"r²SCAN": {"ballistic_conductance_along": {"[001]": {"in_quanta_of_2e2_over_h_per_nm_of_width": 8.76, "per_area_of_the_cross_section_per_fOhm_m2": 0.687, "the_bulk's_per_fOhm_m2": 1.11, "over_the_bulk's": 0.616, "over_the_bare_film's": 0.753, "quanta_with_the_chemical_potential_shifted_by_eV": {"-0.2": 7.87, "-0.1": 8.59, "+0.1": 7.16, "+0.2": 6.08}, "conductivity_over_the_bulk's_if_all_states_had_one_lifetime": 0.401}, "[1-1-1]": {"in_quanta_of_2e2_over_h_per_nm_of_width": 8.6, "per_area_of_the_cross_section_per_fOhm_m2": 0.674, "the_bulk's_per_fOhm_m2": 0.955, "over_the_bulk's": 0.705, "over_the_bare_film's": 0.72, "quanta_with_the_chemical_potential_shifted_by_eV": {"-0.2": 8.87, "-0.1": 8.94, "+0.1": 6.84, "+0.2": 5.86}, "conductivity_over_the_bulk's_if_all_states_had_one_lifetime": 0.442}}, "density_of_states_at_the_chemical_potential_per_eV_and_atom_of_the_conductor": 0.366, "the_bulk's_density_of_states": 0.309, "mean_of_the_two_faces'_work_functions_eV": 4.4, "adsorption_energy_eV_per_atom": -0.36}, "PBEsol": {"lengths_scaled_by": 1.0025, "ballistic_conductance_along": {"[001]": {"in_quanta_of_2e2_over_h_per_nm_of_width": 8.86, "per_area_of_the_cross_section_per_fOhm_m2": 0.692, "the_bulk's_per_fOhm_m2": 1.14, "over_the_bulk's": 0.605, "over_the_bare_film's": 0.747, "quanta_with_the_chemical_potential_shifted_by_eV": {"-0.2": 8.0, "-0.1": 8.84, "+0.1": 7.5, "+0.2": 6.67}, "conductivity_over_the_bulk's_if_all_states_had_one_lifetime": 0.393}, "[1-1-1]": {"in_quanta_of_2e2_over_h_per_nm_of_width": 8.73, "per_area_of_the_cross_section_per_fOhm_m2": 0.682, "the_bulk's_per_fOhm_m2": 0.983, "over_the_bulk's": 0.694, "over_the_bare_film's": 0.704, "quanta_with_the_chemical_potential_shifted_by_eV": {"-0.2": 9.36, "-0.1": 9.32, "+0.1": 7.33, "+0.2": 6.38}, "conductivity_over_the_bulk's_if_all_states_had_one_lifetime": 0.442}}, "density_of_states_at_the_chemical_potential_per_eV_and_atom_of_the_conductor": 0.377, "the_bulk's_density_of_states": 0.327, "mean_of_the_two_faces'_work_functions_eV": 4.36, "adsorption_energy_eV_per_atom": -0.36}, "RPBE": {"lengths_scaled_by": 1.0202, "ballistic_conductance_along": {"[001]": {"in_quanta_of_2e2_over_h_per_nm_of_width": 8.61, "per_area_of_the_cross_section_per_fOhm_m2": 0.661, "the_bulk's_per_fOhm_m2": 1.13, "over_the_bulk's": 0.585, "over_the_bare_film's": 0.733, "quanta_with_the_chemical_potential_shifted_by_eV": {"-0.2": 7.68, "-0.1": 8.51, "+0.1": 7.44, "+0.2": 6.86}, "conductivity_over_the_bulk's_if_all_states_had_one_lifetime": 0.367}, "[1-1-1]": {"in_quanta_of_2e2_over_h_per_nm_of_width": 8.64, "per_area_of_the_cross_section_per_fOhm_m2": 0.664, "the_bulk's_per_fOhm_m2": 0.971, "over_the_bulk's": 0.683, "over_the_bare_film's": 0.687, "quanta_with_the_chemical_potential_shifted_by_eV": {"-0.2": 9.18, "-0.1": 9.31, "+0.1": 7.44, "+0.2": 6.67}, "conductivity_over_the_bulk's_if_all_states_had_one_lifetime": 0.433}}, "density_of_states_at_the_chemical_potential_per_eV_and_atom_of_the_conductor": 0.393, "the_bulk's_density_of_states": 0.335, "mean_of_the_two_faces'_work_functions_eV": 4.24, "adsorption_energy_eV_per_atom": -0.2}}, "agreement_on_the_conductance_per_area": {"[001]": {"range_across_methods_as_percent_of_their_mean": 5, "it_is": "below the bulk's in every method"}, "[1-1-1]": {"range_across_methods_as_percent_of_their_mean": 3, "it_is": "below the bulk's in every method"}}, "inside_the_film": {"about": "In r²SCAN. The shares of the conductance along [001] weigh each state by its projections on the atoms' spheres, which favour d orbitals.", "layers": 9, "spacings_of_the_top_layers_in_the_bulk_and_here_A": [[1.349, 1.42], [0.77, 0.682], [0.77, 0.821]], "the_cover": {"atoms_per_nm2": 4.9, "height_over_the_conductor's_highest_atom_A": 1.02, "bonds_within_1.25_times_its_shortest_A": {"Al": [1.77, 1.77]}, "percent_of_the_conductance": 0.6}, "percent_of_the_conductance_by_layer_from_the_top": [["Al2", 8.0], ["Al", 4.5], ["Cu2", 23.9], ["Al", 5.2], ["Al2", 9.3], ["Al", 5.0], ["Cu2", 27.6], ["Al", 4.6], ["Al2", 11.1]]}, "structure_in_r²SCAN": {"repeat_A": [[4.7938, 0.0, 0.0], [2.3969, 4.2391, 0.0]], "currents'_directions": {"[001]": [1.0, 0.0, 0.0], "[1-1-1]": [0.492, -0.87, 0.0]}, "atoms_A": [["Al", 4.862, 3.444, 7.549], ["Al", 0.1, 0.708, 7.549], ["Al", 2.481, 2.076, 8.768], ["Cu", 3.679, 4.195, 9.694], ["Cu", 6.076, 4.195, 9.689], ["Al", 4.878, 2.076, 10.38], ["Al", 2.492, 3.422, 11.792], ["Al", 2.471, 0.729, 11.792], ["Al", 4.878, 2.076, 13.094], ["Cu", 6.076, 4.195, 13.914], ["Cu", 3.679, 4.195, 13.915], ["Al", 2.481, 2.076, 14.597], ["Al", 4.892, 3.396, 16.017], ["Al", 0.07, 0.755, 16.017], ["H", 3.679, 4.195, 17.034]]}, "run_times": ["r²SCAN relaxation of a bulk crystal, in VASP, 4 runs (1 to 6 atoms): 12 to 274 s each on 16 vCPUs (AMD EPYC).", "r²SCAN bands of a bulk crystal, in VASP (6 atoms): 454 s on 32 vCPUs (AMD EPYC).", "PBEsol relaxation of a bulk crystal, in VASP, 4 runs (1 to 6 atoms): 6 to 126 s each on 16 vCPUs (AMD EPYC).", "PBEsol bands of a bulk crystal, in VASP (6 atoms): 163 s on 32 vCPUs (AMD EPYC).", "RPBE relaxation of a bulk crystal, in VASP, 4 runs (1 to 6 atoms): 6 to 134 s each on 16 vCPUs (AMD EPYC).", "RPBE bands of a bulk crystal, in VASP (6 atoms): 176 s on 32 vCPUs (Intel Xeon).", "PBEsol relaxation of a film, in VASP, 9 runs (14 to 15 atoms): 198 to 1,745 s each on 16 vCPUs (AMD EPYC, Intel Xeon).", "r²SCAN relaxation of a film, in VASP, 2 runs (14 to 15 atoms): 891 to 1,311 s each on 16 vCPUs (AMD EPYC, Intel Xeon).", "r²SCAN single point of a film, in VASP, 5 runs (14 to 15 atoms): 429 to 1,896 s each on 16 vCPUs (AMD EPYC, Intel Xeon).", "r²SCAN bands of a film, in VASP, 2 runs (14 to 15 atoms): 2,291 to 3,251 s each on 16 vCPUs (AMD EPYC).", "r²SCAN single point of a bulk crystal, in VASP, 2 runs (1 to 6 atoms): 20 to 382 s each on 16 vCPUs (AMD EPYC).", "PBEsol bands of a film, in VASP, 2 runs (14 to 15 atoms): 735 to 1,762 s each on 16 vCPUs (Intel Xeon).", "PBEsol single point of a bulk crystal, in VASP, 2 runs (1 to 6 atoms): 5 to 424 s each on 16 vCPUs (AMD EPYC).", "RPBE bands of a film, in VASP, 2 runs (14 to 15 atoms): 791 to 1,262 s each on 16 vCPUs (Intel Xeon).", "RPBE single point of a bulk crystal, in VASP, 2 runs (1 to 6 atoms): 37 to 441 s each on 16 vCPUs (AMD EPYC).", "PBEsol relaxation of a film, in VASP, which ended unfinished, 4 runs (15 atoms): 1,360 to 1,708 s each on 16 vCPUs (AMD EPYC, Intel Xeon).", "r²SCAN relaxation of a molecule, in VASP, 2 runs (2 atoms): 26 to 31 s each on 16 vCPUs (AMD EPYC).", "r²SCAN single point of a molecule, in VASP (2 atoms): 12 s on 16 vCPUs (AMD EPYC).", "PBEsol single point of a film, in VASP (14 atoms): 319 s on 16 vCPUs (Intel Xeon).", "PBEsol relaxation of a molecule, in VASP, 2 runs (2 atoms): 6 to 11 s each on 16 vCPUs (AMD EPYC, Intel Xeon).", "PBEsol single point of a molecule, in VASP (2 atoms): 7 s on 16 vCPUs (AMD EPYC).", "RPBE single point of a film, in VASP (14 atoms): 185 s on 16 vCPUs (Intel Xeon).", "RPBE relaxation of a molecule, in VASP, 2 runs (2 atoms): 6 to 25 s each on 16 vCPUs (AMD EPYC).", "RPBE single point of a molecule, in VASP (2 atoms): 8 s on 16 vCPUs (AMD EPYC)."]}